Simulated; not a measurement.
{"material": "Pnma GeSe(100) on I4/mmm Li₂CN₂(101)", "family": "junctions of semiconductors and insulators", "design": {"substrate": "Li2CN2", "film": "GeSe", "fit": 1}, "method": "One abrupt interface between two stoichiometric slabs in vacuum, at 0 K, with the film strained to the substrate. Indices are on the axes of each space group's standard setting. Each crystal was relaxed beforehand in r²SCAN+rVV10 in VASP. The learned potential PET-MAD ranked its faces and endings, and with D3 chose the arrangement, and but for magnetic metals and some other magnets set the film's thinning and inner displacements and each slab's far face, which DFT holds as they are. r²SCAN+rVV10 in our DFT code (PAW, 480 eV, dipole correction) relaxed up to 6 Å on each side of the interface, and the same atoms of each slab alone, for up to three pairs of endings. The values are those of the pair with the highest work of separation less the cost of its two cuts, which is the potential's less what the bare slabs gain in DFT. Band edges are those of the unstrained bulk crystals in HSE06, plus any spin–orbit shift from r²SCAN in VASP, lined up by the atoms' potentials in each slab's middle, and followed to the interface along any field there.", "check_against_measurements": {"summary": "The valence offsets were compared with published measurements on 103 pairs, whatever face was measured, and the conduction offsets on 40, many of them derived from measured gaps. They were 0.91 and 0.93 eV off (root mean square). Half of the valence offsets were within 0.38 eV, but 19 missed by over 1 eV, and the worst by 3.9 eV. Sorted afterwards, those with a face that is said to be made neutral by a partly filled plane, or with a warning of a field, did no better than predicting no change, and those with a gap of over 6 eV were about 1.2 eV off. The work and the dipole are unchecked. About a fifth of the library was added after this comparison: most of its magnets, ordered alloys and semimetals, every crystal of over 24 atoms, and those with Pr, Nd or a noble gas.", "properties": {"valence offset": {"bar": "missed, with a mean error in a change of 0.92 eV, against a bar of 0.35 and 1.76 for predicting no change", "least_change_taken_as_resolved": "0.95 eV"}, "conduction offset": {"bar": "missed, with a mean error in a change of 0.70 eV, against a bar of 0.35 and 1.42 for predicting no change", "least_change_taken_as_resolved": "0.95 eV"}}}, "known_limit": "Our DFT code often warns that a k-mesh, which is shifted off Γ, lacks the crystal's symmetry. For 107 bulk crystals with that warning, the HSE06 gaps were within 0.1 eV of VASP's. Its effect on the slabs is untested.", "warnings": ["Nothing tests how far the two crystals would react in time, or whether this interface could be grown. Other faces, endings or oxygen contents can give very different values."], "caution": "Some of these results are doubtful; see the notes after them.", "substrate": {"formula": "Li2CN2", "space_group": "I4/mmm", "lattice_lengths_A": [3.635, 3.635, 8.727], "face": "(101)", "cells_in_the_ending": 1, "outer_planes_before_relaxing": "Li, N at 0.4 Å, C at 0.8 Å, N at 1.3 Å", "on_the_relaxed_bare_face": "each element's outermost atom lies at a depth of 0.0 Å for Li, 0.3 Å for N and 0.7 Å for C", "hse06_gap_eV": 4.92, "r2scan_rvv10_gap_without_spin_orbit_coupling_eV": 3.94, "spin_orbit_coupling_included": false, "bare_ionisation_energy_eV": 5.17, "bare_electron_affinity_eV": 0.25}, "film": {"formula": "GeSe", "space_group": "Pnma", "lattice_lengths_A": [10.904, 3.785, 4.571], "face": "(100)", "cells_in_the_ending": 1, "outer_planes_before_relaxing": "GeSe, GeSe at 2.6 Å", "on_the_relaxed_bare_face": "each element's outermost atom lies at a depth of 0.0 Å for Ge and 0.2 Å for Se", "note": "The lattice lengths are the unstrained crystal's, and the bare levels the strained film's.", "hse06_gap_eV": 1.33, "r2scan_rvv10_gap_without_spin_orbit_coupling_eV": 1.04, "spin_orbit_coupling_included": true, "bare_ionisation_energy_eV": 4.98, "bare_electron_affinity_eV": 3.65}, "fit": "2 cells of GeSe(100) on 2 of Li₂CN₂(101), with [010] along [010], in 34.4 Å² and 100 atoms; the film is strained by +3.4% and −4.0% in the plane and +0.2% along its normal", "values": {"valence_offset_eV": 0.61, "conduction_offset_eV": -2.97, "work_of_separation_J_per_m2": 0.35, "shortest_distance_across_A": 2.86, "interface_dipole_eV": 0.43, "alignment": "straddling (type I), with the lower conduction edge in GeSe and the higher valence edge in GeSe"}, "standard_errors": {}, "definitions": {"valence_offset_eV": "The film's valence edge less the substrate's.", "conduction_offset_eV": "The film's conduction edge less the substrate's.", "work_of_separation_J_per_m2": "The energy to part the interface into two relaxed slabs, with the film still strained.", "shortest_distance_across_A": "The shortest distance between an atom of the substrate and one of the film.", "interface_dipole_eV": "How far joining raises the film's levels against the substrate's, from where a common vacuum level puts them."}, "search": ["the learned potential PET-MAD, with D3's dispersion, relaxed 32 placings, and has a work of separation of 0.41 J/m² for this one", "Li₂CN₂ ends, before relaxing and in one cell of its face, in Li, N at 0.4 Å, C at 0.8 Å, N at 1.3 Å", "GeSe ends, before relaxing and in one cell of its face, in GeSe, GeSe at 2.6 Å"], "other_endings": [], "bonding": "shortest distance across 2.86 Å (Se–Li, the film's atom first); contacts within 1.17 times their covalent radii and 0.7 Å of both atoms' shortest: Se–Li 5.8 per nm² at 2.86–2.88 Å", "structure": {"cell_A": [[3.635, 0.0, 0.0], [0.0, 9.454, 0.0], [0.0, 0.0, 60.48]], "symbols": "Li N C N Li Li N C N Li Li N C N Li Li N C N Li Li N C N Li Li N C N Li Li N C N Li Li N C N Li Li N C N Li Li N C N Li Li N C N Li Li N C N Li Ge Se Se Ge Ge Se Se Ge Ge Se Se Ge Ge Se Se Ge Ge Se Se Ge Ge Se Se Ge Ge Se Se Ge Ge Se Se Ge Ge Se Se Ge Ge Se Se Ge", "substrate_atoms": 60, "positions_from_the_learned_potential_A": [[1.82, 4.28, 7.48], [0.0, 3.52, 7.77], [0.0, 2.38, 8.2], [0.0, 1.23, 8.63], [1.82, 0.4, 9.03], [3.63, 1.14, 10.69], [1.82, 0.27, 11.08], [3.63, 3.86, 11.54], [0.0, 2.73, 12.0], [1.82, 1.85, 12.37], [0.0, 2.55, 14.05], [1.82, 1.67, 14.41], [1.82, 0.53, 14.89], [0.0, 4.12, 15.36], [1.82, 3.25, 15.73], [0.0, 3.94, 17.4], [1.82, 3.07, 17.77], [1.82, 1.93, 18.24], [1.82, 0.8, 18.72], [1.82, 4.64, 19.08], [1.82, 0.62, 20.76], [1.83, 4.47, 21.12], [1.8, 3.33, 21.58], [1.77, 2.2, 22.04], [3.59, 1.33, 22.44], [1.72, 2.06, 24.11], [3.53, 1.2, 24.49], [0.02, 0.06, 24.92], [1.65, 3.65, 25.34], [3.49, 2.83, 25.75], [0.0, 9.0, 7.48], [1.82, 8.25, 7.77], [1.82, 7.11, 8.2], [1.82, 5.96, 8.63], [0.0, 5.13, 9.03], [1.81, 5.87, 10.69], [3.63, 5.0, 11.08], [1.82, 8.59, 11.54], [1.82, 7.45, 12.0], [0.0, 6.58, 12.37], [1.82, 7.27, 14.05], [0.0, 6.4, 14.41], [0.0, 5.26, 14.89], [1.82, 8.85, 15.36], [0.0, 7.97, 15.73], [1.82, 8.67, 17.4], [0.0, 7.79, 17.77], [0.0, 6.66, 18.24], [0.0, 5.52, 18.72], [0.0, 9.37, 19.08], [0.0, 5.34, 20.76], [3.63, 9.19, 21.12], [0.02, 8.06, 21.58], [0.05, 6.92, 22.04], [1.87, 6.06, 22.44], [0.09, 6.78, 24.11], [1.92, 5.93, 24.49], [1.79, 4.78, 24.92], [0.16, 8.37, 25.35], [1.96, 7.56, 25.75], [2.69, 2.55, 53.0], [0.87, 0.82, 52.77], [2.69, 3.16, 50.53], [0.87, 4.9, 50.29], [2.69, 1.32, 47.48], [0.88, 3.05, 47.2], [2.7, 5.41, 44.98], [0.88, 3.69, 44.69], [2.69, 2.52, 42.02], [0.88, 0.8, 41.73], [2.69, 3.16, 39.52], [0.87, 4.88, 39.23], [2.69, 1.32, 36.55], [0.88, 3.05, 36.27], [2.7, 5.41, 34.05], [0.88, 3.69, 33.76], [2.72, 2.5, 30.99], [0.89, 0.77, 30.72], [2.74, 3.16, 28.47], [0.92, 4.91, 28.23], [2.69, 7.28, 53.0], [0.87, 5.54, 52.77], [2.69, 7.89, 50.53], [0.87, 0.18, 50.29], [2.69, 6.05, 47.48], [0.88, 7.77, 47.2], [2.7, 0.68, 44.98], [0.88, 8.41, 44.69], [2.69, 7.25, 42.02], [0.88, 5.53, 41.73], [2.69, 7.89, 39.52], [0.87, 0.16, 39.23], [2.69, 6.05, 36.55], [0.88, 7.77, 36.27], [2.7, 0.68, 34.05], [0.88, 8.41, 33.76], [2.68, 7.23, 30.99], [0.87, 5.5, 30.73], [2.66, 7.89, 28.47], [0.84, 0.18, 28.23]], "relaxed_positions_A": [[1.82, 4.28, 7.48], [0.0, 3.52, 7.77], [0.0, 2.38, 8.2], [0.0, 1.23, 8.63], [1.82, 0.4, 9.03], [3.63, 1.14, 10.69], [1.82, 0.27, 11.08], [3.63, 3.86, 11.54], [0.0, 2.73, 12.0], [1.82, 1.85, 12.37], [0.0, 2.55, 14.05], [1.82, 1.67, 14.41], [1.82, 0.53, 14.89], [0.0, 4.12, 15.36], [1.82, 3.25, 15.73], [0.0, 3.94, 17.4], [1.82, 3.07, 17.77], [1.82, 1.93, 18.24], [1.82, 0.8, 18.72], [1.82, 4.64, 19.08], [1.82, 0.62, 20.76], [1.83, 4.47, 21.13], [1.8, 3.33, 21.59], [1.76, 2.2, 22.06], [3.58, 1.33, 22.44], [1.72, 2.05, 24.11], [3.52, 1.21, 24.5], [0.02, 0.06, 24.92], [1.65, 3.64, 25.34], [3.49, 2.84, 25.72], [0.0, 9.0, 7.48], [1.82, 8.25, 7.77], [1.82, 7.11, 8.2], [1.82, 5.96, 8.63], [0.0, 5.13, 9.03], [1.81, 5.87, 10.69], [3.63, 5.0, 11.08], [1.82, 8.59, 11.54], [1.82, 7.45, 12.0], [0.0, 6.58, 12.37], [1.82, 7.27, 14.05], [0.0, 6.4, 14.41], [0.0, 5.26, 14.89], [1.82, 8.85, 15.36], [0.0, 7.97, 15.73], [1.82, 8.67, 17.4], [0.0, 7.79, 17.77], [0.0, 6.66, 18.24], [0.0, 5.52, 18.72], [0.0, 9.37, 19.08], [0.0, 5.34, 20.76], [3.62, 9.2, 21.13], [0.02, 8.06, 21.59], [0.05, 6.92, 22.06], [1.87, 6.06, 22.44], [0.1, 6.78, 24.11], [1.92, 5.94, 24.5], [1.79, 4.79, 24.92], [0.16, 8.37, 25.34], [1.96, 7.56, 25.72], [2.69, 2.56, 52.93], [0.87, 0.83, 52.7], [2.69, 3.17, 50.45], [0.88, 4.91, 50.22], [2.7, 1.33, 47.41], [0.88, 3.06, 47.13], [2.7, 5.42, 44.91], [0.89, 3.7, 44.62], [2.7, 2.53, 41.95], [0.88, 0.81, 41.66], [2.7, 3.17, 39.45], [0.88, 4.89, 39.16], [2.7, 1.33, 36.48], [0.88, 3.06, 36.2], [2.7, 5.42, 33.98], [0.89, 3.7, 33.69], [2.71, 2.5, 30.98], [0.89, 0.78, 30.68], [2.73, 3.17, 28.48], [0.92, 4.89, 28.19], [2.69, 7.29, 52.93], [0.87, 5.55, 52.7], [2.69, 7.9, 50.45], [0.88, 0.18, 50.22], [2.7, 6.06, 47.41], [0.88, 7.78, 47.13], [2.7, 0.69, 44.91], [0.89, 8.42, 44.62], [2.7, 7.26, 41.95], [0.88, 5.54, 41.66], [2.7, 7.9, 39.45], [0.88, 0.17, 39.16], [2.7, 6.06, 36.48], [0.88, 7.78, 36.2], [2.7, 0.69, 33.98], [0.89, 8.42, 33.69], [2.69, 7.23, 30.97], [0.88, 5.5, 30.68], [2.67, 7.89, 28.48], [0.85, 0.16, 28.18]], "largest_force_eV_per_A": 0.056}, "notes_on_the_results": {"warnings": ["The calculated cell of GeSe differs in shape from its measured one by over 5%, so the fit and the strains may not be the real crystal's."]}, "run_times": ["structure search with the learned potential PET-MAD and D3 (100 atoms): 401 s on 16 vCPUs (AMD EPYC).", "r²SCAN+rVV10 potentials and edges of a bulk crystal in our DFT code, 2 runs (5 to 8 atoms): 3 to 7 s each on 16 vCPUs (AMD EPYC).", "HSE06 band edges of a bulk crystal in our DFT code, 2 runs (5 to 8 atoms): 5 to 10 s each on 16 vCPUs (AMD EPYC).", "r²SCAN+rVV10 relaxation of a slab in our DFT code, 3 runs (40 to 100 atoms): 49 to 987 s each on 16 vCPUs (Intel Xeon).", "r²SCAN+rVV10 single point of a slab in our DFT code, 3 runs (40 to 100 atoms): 24 to 92 s each on 16 vCPUs (Intel Xeon)."]}